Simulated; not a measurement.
{"formula": "Na4Hf2Ge3O12", "space_group": "R-3c", "property": "effective masses", "method": {"name": "r²SCAN without spin–orbit coupling or phonons, as the bare bands' conductivity masses, averaged over each edge's carriers at 300 K", "program": "The DFT code and BoltzTraP2 26.3.1", "known_error": "In our tests against HSE06 with spin–orbit coupling, r²SCAN's mean masses were 8% off for the electrons of 12 semiconductors and 13% off for the holes of nine, which were mostly too light."}, "notes": ["A carrier's mass is the harmonic mean over directions.", "The distance to the next band is the least at one k-point, among the states within 0.1 eV of the edge.", "The remaining notes are on the crystal's structure and ground state.", "The gap in r²SCAN is typically 20 to 30% too narrow, by our tests."], "structure": {"cell": {"a": 9.455, "c": 22.271}, "sites": [["Na", "6b", 0, 0, 0], ["Na", "18e", 0.3788, 0, 0.25], ["Hf", "12c", 0, 0, 0.1435], ["Ge", "18e", 0.7054, 0, 0.25], ["O", "36f", 0.019, 0.1784, 0.4188], ["O", "36f", 0.0162, 0.1965, 0.6863]], "relaxed_in": "r²SCAN", "starting_structure": "a measured one from the Crystallography Open Database"}, "values": {"electron_mass_mₑ": 0.47, "electron_masses_by_direction_mₑ": {"in the ab plane": 0.45, "along c": 0.5}, "electron_density_of_states_mass_mₑ": 0.46, "effective_density_of_conduction_states_at_300_K_per_cm3": 7.8e+18, "conduction_bottom_at": "Γ", "distance_to_the_next_conduction_band_eV": 0.95, "hole_mass_mₑ": 2.9, "hole_masses_by_direction_mₑ": {"in the ab plane": 2.2, "along c": 7.8}, "hole_density_of_states_mass_mₑ": 3.0, "effective_density_of_valence_states_at_300_K_per_cm3": 1.3e+20, "valence_top_at": "Γ", "distance_to_the_next_valence_band_eV": 0.01}, "ground_state": {"method": "r²SCAN", "program": "dft", "energy_above_hull_meV_per_atom": 9, "magnetic_order": "none"}, "run_times": {"this_property": ["r²SCAN single point with band energies, 5 runs (42 atoms, 16 k-points): from 12 s (bands at 16 k-points) to 1.8 min (bands at 320 k-points) on 16 vCPUs (AMD EPYC), summing to 4.5 min.", "r²SCAN single point with band energies (42 atoms, 16 k-points, bands at 3 k-points): 20 s on 4 vCPUs (AMD EPYC).", "BoltzTraP2, band interpolation and Boltzmann transport (42 atoms, 11 bands, 162 irreducible k-points): 7 s on 4 vCPUs (AMD EPYC).", "Together these used 75 vCPU-minutes."]}}